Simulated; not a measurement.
{"formula": "La2MnPt4Ga3", "space_group": "P-4m2", "property": "orbital make-up of the electronic states", "method": {"name": "r²SCAN, with Löwdin's projections of the states", "program": "our DFT code", "known_error": "In our tests on 61 crystals, our DFT code and VASP agreed within 0.05 eV on a centre and 1 point on a share nine times in ten, but another choice of orbitals often changes a share by 10 to 60% of itself, and typically moves a centre by 0.1 eV, or by 0.3 for an early metal's d and 0.7 for a metal's p."}, "notes": ["Our DFT code projects the states on free atoms' orbitals, made orthogonal by Löwdin's method, and our own script averages over energy, so counts and shares are approximate.", "A shell's centre is the mean energy of the middle 80% of its filled states, over all its element's atoms, and its marks are the means around their 10% and 90% points. Its count includes its share of the bonds, so a formally empty shell has one too.", "Energies are from the Fermi level, and states are counted down to −12 eV, or −17 for La 5d, Ga 4s and Ga 4p. A shell may have gaps between its marks, so its centre is a mean and needn't be a level. Weight in a distant band can pull a mark far out, and the centre too.", "Densities of states are of both spins, and are converged to about 5%, except beside narrow peaks and in dips. Those at the Fermi level are averaged over about 0.1 eV, so beside a steep edge they take in its tail.", "The rest of the states lies in shells that aren't named, such as most elements' outer s, or in no orbital, as between the atoms. Most metals' empty p shells aren't projected on, so their neighbours' counts and shares take in part of that weight.", "The d shell of La is wide enough to take in part of the neighbours' states, so its weight in the filled states and at the Fermi level can be too high.", "The f shell of La is empty in the free atom, so its count is mixed in from other states, and its weight in the filled states and at the Fermi level depends much on the projection.", "These states are calculated without spin–orbit coupling, which would split Pt 5d.", "The remaining notes are on the crystal's structure and ground state.", "r²SCAN can give a metal moments that are too large, or that the real one lacks, and can choose the wrong order."], "structure": {"cell": {"a": 4.227, "c": 10.912}, "sites": [["La", "2g", 0, 0.5, 0.2503], ["Mn", "1a", 0, 0, 0], ["Pt", "1c", 0.5, 0.5, 0.5], ["Pt", "1d", 0, 0, 0.5], ["Pt", "2g", 0, 0.5, 0.8607], ["Ga", "1b", 0.5, 0.5, 0], ["Ga", "2g", 0, 0.5, 0.6289]], "relaxed_in": "r²SCAN", "starting_structure": "a calculated one from the Alexandria database"}, "values": {"filled_shells": {"La 5d": {"electrons_per_atom": 2.1, "centre_eV": -2.83, "lower_mark_eV": -6.8, "upper_mark_eV": -0.3}, "La 4f": {"electrons_per_atom": 0.2, "centre_eV": -2.21, "lower_mark_eV": -4.8, "upper_mark_eV": -0.2}, "Mn 3d": {"electrons_per_atom": 5.5, "centre_eV": -3.36, "lower_mark_eV": -4.8, "upper_mark_eV": -1.6}, "Pt 5d": {"electrons_per_atom": 8.9, "centre_eV": -3.74, "lower_mark_eV": -5.2, "upper_mark_eV": -2.2}, "Ga 4s": {"electrons_per_atom": 1.2, "centre_eV": -6.93, "lower_mark_eV": -8.8, "upper_mark_eV": -1.6}, "Ga 4p": {"electrons_per_atom": 2.2, "centre_eV": -3.3, "lower_mark_eV": -5.9, "upper_mark_eV": -0.4}}, "states_at_the_fermi_level_per_eV_per_atom": 0.64, "mean_states_per_eV_per_atom_in_ranges_from_the_fermi_level": {"−1.5 to 0 eV": 0.43, "−0.3 to 0 eV": 0.54, "0 to 0.3 eV": 0.66, "0 to 1.5 eV": 0.61}, "shares_at_the_fermi_level_percent": {"La 5d": 28, "Pt 5d": 25, "Ga 4p": 22, "Mn 3d": 7, "La 4f": 3, "Ga 4s": 3, "the rest": 13}, "states_at_the_fermi_level_per_eV_per_atom_of_its_element": {"La 5d": 0.88, "La 4f": 0.1, "Mn 3d": 0.47, "Pt 5d": 0.39, "Ga 4s": 0.058, "Ga 4p": 0.46}}, "ground_state": {"method": "r²SCAN", "program": "our DFT code", "energy_above_hull_meV_per_atom": 25, "magnetic_order": "antiferromagnetic"}, "notes_on_the_results": {"notes": ["Within 1.5 eV of the Fermi level the density of states, per eV and atom and averaged over about 0.1 eV, is highest (0.72) at +0.35 eV. It stays above half of that from −1.08 to +1.38 eV. Within 1.5 eV of the Fermi level it is lowest (0.28) at +1.45 eV."]}, "run_times": {"this_property": ["Our DFT code, r²SCAN single point with density of states (20 atoms, 6×6×6 k-mesh, 12×12×12 k-mesh for the density of states, spin-polarised): 6.2 min on 16 vCPUs (AMD EPYC)."]}}